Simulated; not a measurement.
{"formula": "CaLaPd6", "space_group": "P-6m2", "property": "optical response and colour of a metal", "method": {"name": "r²SCAN", "program": "dft", "known_error": "In our tests on 21 metals, its reflectance near 633 nm missed the measured one by 4 percentage points in the median, but by 19 to 28 in copper, TiN and AuAl₂, and in an earlier test by 38 in VN."}, "notes": ["The spectrum is that of independent particles, without local fields or spin–orbit coupling. The free electrons' damping isn't calculated, but taken as 0.1 eV. The transitions between bands are smeared by 0.1 eV, and their lifetimes, which would smooth peaks and dips, are left out.", "A reflectance is a flat surface's at normal incidence, and the colour is that of its mirror reflection in daylight. They and ε are means over polarisations. The film is free-standing and has that mean ε, and the sunlight is AM1.5G. The sphere is far smaller than the wavelength, and a value for a range is a mean over photon energy. The dip is the lowest clear local minimum from 390 to 750 nm, and its place is only rough.", "r²SCAN misplaces the f levels of La, so the transitions from or to them are unreliable.", "The lowest plasmon is taken as the first energy at which ε₁ rises through zero with an ε₂ under 2, or under 5 if that zero is sharp. The strongest peak of energy loss can lie far higher. Over 8 eV ε₁ often grazes zero, so the plasmon can be many eV wide, and another zero could have counted. Its energy hasn't been tested against measurement."], "structure": {"cell": {"a": 5.942, "c": 4.724}, "sites": [["Ca", "1a", 0, 0, 0], ["La", "1d", "1/3", "2/3", 0.5], ["Pd", "3j", 0.5086, 0.4914, 0], ["Pd", "3k", 0.8268, 0.1732, 0.5]], "relaxed_in": "r²SCAN", "starting_structure": "a calculated one from the Alexandria database"}, "values": {"unscreened_plasma_energy_of_free_electrons_eV": 3.62, "least_unscreened_plasma_energy_over_polarisations_eV": 3.51, "polarisation_of_plasmon_and_onset": "none, as they are those of the mean ε", "lowest_plasmon_eV": 9.82, "interband_onset_eV": null, "reflectance_percent": {"450 nm": 44, "550 nm": 47, "633 nm": 46, "650 nm": 46}, "permittivity_at_633_nm": {"ε1": 5.4, "ε2": 16}, "dip_in_reflectance": {"wavelength_nm": 440, "reflectance_percent": 44}, "interband_ε2": {"0.5 eV": 57, "0.75 eV": 30, "1 eV": 21, "1.25 eV": 17, "1.5 eV": 14, "2 eV": 16, "3 eV": 14, "5 eV": 7.9}, "colour_CIELAB": {"L*": 74, "a*": -1, "b*": 2, "C*": 2}, "sunlight_absorbed_by_an_opaque_piece_percent": 49, "daylight_through_a_10_nm_film_percent": 28, "width_of_hyperbolic_range_eV": 0.0, "absorption_of_a_small_sphere_in_water_um2_per_um3": {"400 to 700 nm": 15, "700 to 1350 nm": 7.3}, "mean_interband_ε2_from_800_to_2500_nm": 25}, "ground_state": {"method": "r²SCAN", "program": "dft", "energy_above_hull_meV_per_atom": 63, "magnetic_order": "none"}, "notes_on_the_results": {"notes": ["The free electrons' plasma energy is 3.62 eV (3.5 across c and 3.8 along c). The mean ε₁ first rises through zero at 1.32 eV, but with an ε₂ of 17 that is too damped to count as a plasmon. The lowest zero that is sharp, or has little loss, is the plasmon at 9.82 eV.", "The mean ε₂ of the transitions between bands is already over 1 at 0.3 eV, the lowest energy that is looked at, so no onset is given. A clear window, in which it stays under 1 just above the plasmon, is looked for only where the plasmon lies under 5 eV.", "At 633 nm, by axis, ε is 8.5 + 14i across c and −0.72 + 18i along c. Depending on the polarisation, it reflects 43% across c and 53% along c, a contrast of 10 points.", "The absorption of a small sphere of it in water has no strong, clear peak between 0.5 and 5 eV, but rises to 65 μm² per μm³ by 5 eV. The sphere's plasmon needs ε₁ near −3.5 and a small ε₂.", "From 1.85 eV to 2.68 eV, ε₁ is negative for one polarisation and positive for another, and that is the widest of several such stretches. But to count as hyperbolic it has to be larger in size than ε₂ in both, and no such range is 0.05 eV wide. Within that stretch it comes nearest at 2.52 eV, where ε is 6.3 + 17i across c and −2.1 + 11i along c."]}, "run_times": {"this_property": ["r²SCAN single point with independent-particle optics (8 atoms, 576 k-points, 155 bands, k·p interpolation between the k-points): 2.4 min on 4 vCPUs (AMD EPYC)."]}}